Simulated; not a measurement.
{"formula": "AlVO3", "space_group": "Pnma", "property": "electric field gradients and quadrupole couplings", "method": {"name": "r²SCAN+U (U = 1 eV on V)", "program": "dft", "known_error": "In our tests on 74 crystals, none a known magnet or with a U, 83 quadrupole couplings lay typically 10% from the measured ones, but small ones can be far off, and in four salts with nearly degenerate d orbitals Fe's Mössbauer splittings were mostly 1.6 to 3 times too large."}, "notes": ["The gradients are for atoms at rest. Vzz is the tensor's principal value of largest size. A coupling is the size of eQVzz/h, for the isotope's tabulated quadrupole moment Q (Stone, IAEA, INDC(NDS)-0833, 2021). A site's number counts its element's sites in the structure's order.", "The gradients are those of the magnetic state, whose order, uneven filling of the orbitals or slight distortion can give a site a gradient or an asymmetry that the structure's symmetry forbids. Where it makes a site's atoms differ, the largest is given. An NQR line leaves out the hyperfine field of that order, which would split it.", "The remaining notes are on the crystal's structure and ground state.", "In our tests on oxides, the gap in r²SCAN with a U missed measured ones by 0.5 eV on average, and was about as often too wide as too narrow.", "r²SCAN+U can choose the wrong magnetic order, or give one to a crystal that really has none."], "caution": "Some of these results are doubtful; see the notes after them.", "structure": {"cell": {"a": 5.159, "b": 6.901, "c": 4.992}, "sites": [["Al", "4a", 0, 0, 0], ["V", "4c", 0.0578, 0.25, 0.4908], ["O", "4c", 0.4349, 0.25, 0.3864], ["O", "8d", 0.1733, 0.5548, 0.3329]], "relaxed_in": "r²SCAN+U (U = 1 eV on V)", "starting_structure": "a calculated one from the Open Quantum Materials Database"}, "values": {"sites": {"Al": {"Vzz_1e21_V_per_m2": -1.15, "asymmetry": 0.07, "Vzz_axis": "towards a neighbouring O", "isotope": "27Al", "quadrupole_coupling_size_MHz": 4.08, "highest_NQR_line_MHz": 1.22}, "V": {"Vzz_1e21_V_per_m2": 4.73, "asymmetry": 0.87, "isotope": "51V", "quadrupole_coupling_size_MHz": 5.95, "highest_NQR_line_MHz": 1.17}, "O1": {"Vzz_1e21_V_per_m2": 2.39, "asymmetry": 0.5, "isotope": "17O", "quadrupole_coupling_size_MHz": 1.48, "highest_NQR_line_MHz": 0.424}, "O2": {"Vzz_1e21_V_per_m2": -1.41, "asymmetry": 0.51, "isotope": "17O", "quadrupole_coupling_size_MHz": 0.871, "highest_NQR_line_MHz": 0.25}}}, "ground_state": {"method": "r²SCAN+U", "program": "dft", "energy_above_hull_meV_per_atom": 88, "magnetic_order": "ferromagnetic"}, "notes_on_the_results": {"notes": ["Among the atoms of Al, Vzz lies along 4 different directions.", "By Löwdin's projections, Al's p orbital along the axis of Vzz holds 0.46 electrons, and the two across it 0.45 each on average. These counts move charge from anions to cations, so they compare only between sites with like neighbours, and to about 0.03 electron. In our tests an imbalance of under 0.2 electron followed the gradient poorly.", "Where the asymmetry is near 1, Vzz's sign and axis say little.", "The remaining notes are on the crystal's structure and ground state.", "Another structure of this formula, one from the Materials Project in space group R-3, lies 65 meV per atom below the crystal.", "The gap depends on the magnetic order: on the k-points of the final runs in r²SCAN+U, an order with opposed spins at +5.8 meV per V has a gap about 0.3 eV wider than the given order's.", "The electrons with a U may settle in several states, and this is the lowest that a search found in this cell."]}, "run_times": {"this_property": ["r²SCAN+U single point with electric field gradients (20 atoms, 240 k-points, spin-polarised): 19 s on 16 vCPUs (AMD EPYC).", "r²SCAN+U single point (20 atoms, 240 k-points, spin-polarised): 27 s on 16 vCPUs (AMD EPYC).", "Together these used 12 vCPU-minutes."]}}